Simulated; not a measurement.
{"material": "amorphous Ge₄₀Si₂₇Se₃₃", "family": "infrared chalcogenide glasses", "design": {"base": "Se", "second": "Si", "second_percent": 27, "third": "Ge", "third_percent": 40, "fourth": null, "fourth_percent": 0}, "nominal_atomic_percent": {"Ge": 40.0, "Se": 33.0, "Si": 27.0}, "method": "A learned potential (a NEP) cooled 6 melts of about 100 atoms (starting temperature 1200 K) at 0.7 K/ps, under 0.3 GPa, and another, PET-MAD, annealed them. r²SCAN+rVV10 then relaxed each glass's atoms and volume at 0 K. The melts were cooled under a load, which was chosen to bring six trial glasses near their measured densities. So fast a quench leaves more disorder than a real glass has, and the composition may really crystallise or unmix. VASP then calculated the cells in r²SCAN+rVV10 at one k-point, without spin. A cell counts as relaxed if no force is over 0.15 eV/Å. A learned potential proposes how the ions follow a strain or a field, and directions in which it slides are pinned. That can leave one cell's modulus a fifth too high. The moduli are Voigt's averages, an upper bound. Neighbours are counted within 0.4 Å of the sum of their covalent radii but not across four-membered rings, and their means are over the atoms. The mean bond length averages each kind of bond's median. The formation energy is from the elements' crystals and molecules, whose runs had their own cutoff and k-meshes, with no correction. The electrons' responses are plain r²SCAN's. The spectrum is of independent electrons on a finer mesh, with the empty bands raised by HSE06's shift. Tauc's line is fitted where α is 100,000 to 400,000 per cm. The index is at 1550 nm, from that spectrum alone. The index leaves out the defects' absorption, below the Tauc gap or under 0.25 eV in r²SCAN. A nearly gapless cell's index can be a fifth from the others'.", "check_against_measurements": {"summary": "Against measurements on chalcogenide films and glasses, this method's mean error, and its root-mean-square error in a change, were: density 3% low and 4% (32 cases, and 1 with no value); Young's modulus 14% low and 20% (32 cases); index 7% high and 11% (18 cases); dielectric constant κ 4% high and 24% (8 cases, and 2 with no value); Tauc gap 22% low and 29% (27 cases). Over amorphous materials of all sorts, they were 1% high and 2% for 50 bond lengths, and 1% high and 13% for 53 coordination numbers. Between like materials the Tauc gap did no better than predicting no change. There were too few cases to judge dielectric constant κ. No formation energy or thermal conductivity was compared.", "properties": {"density": {"bar": "met", "least_change_taken_as_resolved": "10%"}, "Young's modulus": {"bar": "missed, with an error in a change of 20%, against a bar of 13% and 44% for predicting no change", "least_change_taken_as_resolved": "22%"}, "refractive index": {"bar": "missed, with an error in a change of 11%, against a bar of 3.5% and 22% for predicting no change", "least_change_taken_as_resolved": "13%"}, "mean bond length": {"bar": "missed, with an error in a change of 2.7% among films, against a bar of 2% and 22% for predicting no change", "least_change_taken_as_resolved": "4%"}, "mean coordination number": {"bar": "missed, with an error in a change of 13% (15% among films), against a bar of 10% and 69% for predicting no change", "least_change_taken_as_resolved": "17%"}}, "failed": {"Tauc gap, between like materials": "an error in a change of 29%, against a bar of 9% and 24% for predicting no change"}}, "remarks": ["Tauc's line is fitted to the cells' mean r²SCAN spectrum of independent electrons, raised by that much, where α is 100,000 to 400,000 cm⁻¹."], "density_g_per_cm3": {"mean": 4.228, "standard_error": 0.027, "cells": 6}, "youngs_modulus_gpa": {"mean": 55.169, "standard_error": 2.029, "cells": 6}, "refractive_index": {"mean": 3.589, "standard_error": 0.109, "cells": 4}, "static_dielectric_constant": {"mean": 15.536, "standard_error": 1.154, "cells": 4}, "tauc_gap_ev": {"mean": 0.981, "standard_error": 0.121, "cells": 4}, "mean_coordination": {"mean": 3.333, "standard_error": 0.012, "cells": 6}, "mean_bond_length_angstrom": {"mean": 2.41, "standard_error": 0.004, "cells": 6}, "formation_energy_ev_per_atom": {"mean": -0.047, "standard_error": 0.005, "cells": 6}, "reuss_lower_bound_on_youngs_modulus_gpa": 53.337, "neighbours": {"Ge": {"Ge": {"number": 2.033, "median_distance_angstrom": 2.488}, "Se": {"number": 0.842, "median_distance_angstrom": 2.46}, "Si": {"number": 0.967, "median_distance_angstrom": 2.417}}, "Se": {"Ge": {"number": 1.02, "median_distance_angstrom": 2.46}, "Si": {"number": 1.146, "median_distance_angstrom": 2.299}}, "Si": {"Ge": {"number": 1.432, "median_distance_angstrom": 2.417}, "Se": {"number": 1.401, "median_distance_angstrom": 2.299}, "Si": {"number": 1.173, "median_distance_angstrom": 2.351}}}, "spectrum": {"note": "Near and below the gap it includes the defect states that so fast a quench leaves.", "photon_energy_ev": [0.5, 1.0, 1.5, 2.0, 2.5, 3.0, 3.5, 4.0], "epsilon_2": [0.049, 1.956, 3.531, 5.752, 8.352, 10.721, 12.689, 13.791]}, "notes_on_the_results": {"remarks": ["HSE06's highest filled and lowest empty levels at Γ, which may be a defect's, lie 0.81, 1.17, 1.21, 0.71 eV apart in the cells. It puts the six levels on each side of the gap 0.37 eV further apart, on average, than r²SCAN does.", "The cells' own indices are 3.743, 3.402, 3.392, 3.800, and those cells' mean density is 4.262 g/cm³."]}, "run_times": ["melt and quench on a learned NEP in LAMMPS, and an anneal on PET-MAD-S 1.6, 6 runs (100 atoms): 963 to 1,608 s each on 4 vCPUs (AMD EPYC).", "r²SCAN+rVV10 relaxation in VASP, 6 runs (100 atoms): 253 to 1,063 s each on 16 vCPUs (AMD EPYC, Intel Xeon).", "r²SCAN response to a field in VASP, 4 runs (100 atoms): 1,010 to 2,305 s each on 16 vCPUs (AMD EPYC, Intel Xeon).", "r²SCAN+rVV10 force constants in VASP, 4 runs (100 atoms): 399 to 435 s each on 16 vCPUs (AMD EPYC).", "r²SCAN+rVV10 elastic constants in VASP, 6 runs (100 atoms): 454 to 1,036 s each on 16 vCPUs (AMD EPYC, Intel Xeon).", "HSE06 levels in VASP, 4 runs (100 atoms): 91 to 171 s each on 16 vCPUs (AMD EPYC, Intel Xeon).", "r²SCAN optical spectrum in VASP, 4 runs (100 atoms): 275 to 347 s each on 16 vCPUs (AMD EPYC, Intel Xeon)."]}